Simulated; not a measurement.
{"formula": "Ba3LaScS6", "space_group": "R-3c", "property": "large polarons", "method": {"name": "r²SCAN+rVV10, by Fröhlich's model and Feynman's solution of it, from the band masses, the Born charges and the vibrations at Γ, with the response to a field in r²SCAN", "program": "dft", "known_error": "In our tests on six simple semiconductors and halides, the electrons' coupling lay within 20% of the value that follows from measurements in five (listed by Devreese, arXiv:cond-mat/0004497) and was half of it in CuCl (whose measured phonon we took from memory), and holes, edges of d or f bands and compounds of Pb, Bi or Po weren't tested."}, "notes": ["Masses are in electron masses, at the polar phonons' energy from each band edge, and α is the Fröhlich coupling. The model leaves out short-range forces, which can trap a carrier whatever its α.", "Here k is in the reciprocal vectors of the cell that is given.", "The remaining notes are on the crystal's structure and ground state.", "The gap in r²SCAN+rVV10 is typically 20 to 30% too narrow, by our tests."], "values": {"electron_frohlich_coupling": 3.17, "electron_polaron_binding_meV": 114, "electron_polaron_mass_m_e": null, "hole_frohlich_coupling": 2.8, "hole_polaron_binding_meV": 102, "hole_polaron_mass_m_e": null, "mean_longitudinal_polar_phonon_meV": 35}, "structure": {"cell": {"a": 12.09, "c": 14.207}, "sites": [["Ba", "18e", 0.3749, 0, 0.25], ["La", "6a", 0, 0, 0.25], ["Sc", "6b", 0, 0, 0], ["S", "36f", 0.0241, 0.1827, 0.3899]], "relaxed_in": "r²SCAN+rVV10", "starting_structure": "a guess, made by putting other elements into another crystal's structure, and relaxing or resizing it with learned potentials"}, "ground_state": {"method": "r²SCAN+rVV10", "program": "dft", "energy_above_hull_meV_per_atom": 0, "magnetic_order": "none"}, "notes_on_the_results": {"notes": ["ε∞ is 5.41 and ε₀ is 14.7, and 1/ε∞ − 1/ε₀, as a mean over directions, is 0.117. The longitudinal polar modes that screen most lie between 22 and 41 meV.", "Electrons, at a point near k = (0.35, 0.35, 0): the conductivity mass is 1.3, and α uses ⟨√m⟩² = 1.8. Summed over the polar modes, α is 3.17, and with a mean phonon of 34 meV the length √(ħ/2mω) is 7.9 Å. The polaron is bound by 114 meV, and its mass is 3.5. With the band's anisotropy, the coupling adds to the polaron's mass, to first order, as α = 4.62 would in a round band. By direction and band, the masses run from about 0.50 to 8.5 or more, so one mass stands for them only roughly. The band is no ellipsoid, and by a rough estimate its warping could change the polaron's mass by over a fifth. So the polaron's mass counts as no value.", "Holes, at Γ: the conductivity mass is 2.1, and α uses ⟨√m⟩² = 1.4, over 3 bands. Summed over the polar modes, α is 2.80, and with a mean phonon of 35 meV the length √(ħ/2mω) is 8.7 Å. The polaron is bound by 102 meV, and its mass is 3.8. The bands' mixing, which is left out, would make the polaron heavier. By direction and band, the masses run from about 0.33 to 7.8 or more, so one mass stands for them only roughly. The band is no ellipsoid, and by a rough estimate its warping could change the polaron's mass by over a fifth. So the polaron's mass counts as no value. Another valley at a point near k = (0, 0, 1.38), 0.09 eV further from the gap, is left out.", "Each band within 0.12 eV of an edge is calculated out to 0.4 Å⁻¹ from it, and interpolated smoothly between the calculated directions. The conductivity mass is from the carriers' mean squared speed in those bands, by Boltzmann's weights. Their kT is set to two fifths of the phonons' energy, so that a parabolic band's current would be carried at that energy.", "For the coupling and the range of masses, a band is taken as a parabola in each direction, which understates α and the polaron's mass where it flattens further out. Where it doesn't reach the phonons' energy, the parabola is fitted where it comes nearest to that, and is rough. In the coupling, a split-off band counts by its Boltzmann factor at 300 K, or is left out if it's over 0.04 eV away and flat in some direction. A polaron's mass is the conductivity mass times the factor that Feynman's whole solution gives for the ellipsoid that best fits its band."]}, "run_times": {"this_property": ["r²SCAN+rVV10 finite-difference Γ-point phonons with their ground state (22 atoms, 32 k-points): 2.8 min on 16 vCPUs (Intel Xeon).", "r²SCAN DFPT permittivity and Born charges with their ground state (22 atoms, 32 k-points, further k-points of its own for the field's response): 24 s on 16 vCPUs (AMD EPYC).", "r²SCAN+rVV10 single point with band energies, 4 runs (22 atoms, 3×3×3 k-mesh): from 9 s (bands at 6 k-points) to 62 s (bands at 197 k-points) on 16 vCPUs (Intel Xeon), summing to 2.1 min.", "r²SCAN+rVV10 single point with band energies, 2 runs (22 atoms, 3×3×3 k-mesh): 17 s (bands at 3 k-points) and 24 s (bands at 1 k-point) on 4 vCPUs (Intel Xeon).", "r²SCAN+rVV10 single point with band energies (22 atoms, 3×3×3 k-mesh, bands at 197 k-points): 68 s on 16 vCPUs (Intel Xeon).", "Together these used 1.8 vCPU-hours."]}}